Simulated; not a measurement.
{"formula": "Sc8Ru2Pd", "space_group": "Imm2", "property": "plasma frequency and Fermi velocity", "method": {"name": "r²SCAN", "program": "The DFT code and BoltzTraP2 26.3.1", "known_error": "In our tests on 28 metals, its plasma frequencies missed the measured ones by 13% in the median and were mostly too high, most of all in the magnets Fe and FeSn, at 1.7 and 2.6 times the measured."}, "notes": ["BoltzTraP2 interpolated the bands from 408 irreducible k-points. The sums over the Fermi surface are at 300 K, without spin–orbit coupling. The plasma frequency is Drude's, unscreened. All electrons are taken to have one mean free path λ, which isn't calculated. Correlations that make electrons heavier are left out."], "values": {"plasma_frequency_eV": 1.82, "rms_fermi_velocity_1e5_m_per_s": 1.51, "resistivity_times_mean_free_path_1e-16_ohm_m2": 24.7, "lowest_plasma_frequency_eV": 1.23, "highest_plasma_frequency_eV": 2.58, "resistivity_times_mean_free_path_along_best_axis_1e-16_ohm_m2": 12.5, "resistivity_times_mean_free_path_along_worst_axis_1e-16_ohm_m2": 50.7}, "structure": {"cell": {"a": 4.803, "b": 14.577, "c": 6.397}, "sites": [["Sc", "2a", 0, 0, 0], ["Sc", "2b", 0, 0.5, 0.2024], ["Sc", "4d", 0, 0.1587, 0.6225], ["Sc", "4d", 0, 0.2099, 0.0899], ["Sc", "4d", 0, 0.3893, 0.7703], ["Ru", "4d", 0, 0.3296, 0.393], ["Pd", "2a", 0, 0, 0.4078]], "relaxed_in": "r²SCAN", "starting_structure": "a calculated one from the Alexandria database"}, "ground_state": {"method": "r²SCAN", "program": "dft", "energy_above_hull_meV_per_atom": 30, "magnetic_order": "none"}, "notes_on_the_results": {"notes": ["The plasma frequency is 2.58 eV along a, 1.34 along b and 1.23 along c, with a root mean square of 1.82. On their own k-mesh, these sums have 1.13 states per eV and atom at the Fermi level.", "The resistivity times λ is 12.5 × 10⁻¹⁶ Ω m² along a, 45.2 along b and 50.7 along c, with a harmonic mean of 24.7."]}, "run_times": {"this_property": ["r²SCAN single point with band energies, 5 runs (11 atoms, 192 k-points): from 14 s (bands at 65 k-points) to 42 s (bands at 320 k-points) on 16 vCPUs (AMD EPYC), summing to 2.7 min.", "BoltzTraP2, band interpolation and Boltzmann transport, 3 runs (11 atoms, 7 bands): from 3 s (65 irreducible k-points) to 4 s (408 irreducible k-points) on 4 vCPUs (AMD EPYC), summing to 10 s.", "Together these used 43 vCPU-minutes."]}}